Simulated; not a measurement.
{"fragment": "Hf(NH3)F", "formula": "HfH3NF", "face": "HfN(100)", "about": "Part of a network of reactions for the thermal atomic layer deposition of HfN on itself. The slab was cut from the crystal at rev-vdW-DF2's lattice (a = 4.529 Å), and is 6.9 Å thick, with its lowest 50% of atoms held and Hf and N outermost. In rev-vdW-DF2 it had the lowest surface energy of 6 endings with the film's own formula, of 6 low-index faces that aren't polar, each in its smallest cell. In rev-vdW-DF2's tests of this slab with Cl, CO and an adatom, a finer k-mesh than the energies' moved an energy of adsorption by up to 0.02 eV (1.1%), a wider cell (where the site was the same) by 0.01 eV (0.6%), and more held layers by 0.07 eV (3.0%), where the percentages are of those energies' mean size. Its low work function can bring the program's warning of density in the vacuum, but 7.5 Å more vacuum moved the energies of NH₃, NH₂ and Br by at most 0.001 eV (0.1% of their binding). Vibrations are taken on a rigid slab, so by the reduced mass the stretch of a bond to one of its N, other than H's, can be a quarter or more too low.", "method": "Plane-wave PAW DFT. rev-vdW-DF2 made the structures and vibrations, from starts that learned potentials proposed, and r²SCAN+rVV10, optB88-vdW and RPBE are single points on those structures. optB88-vdW is close kin to rev-vdW-DF2, so their agreement shows little, and RPBE has no dispersion, so it binds large fragments too weakly. A star marks what is adsorbed. Each fragment is alone in its cell on a clean face, where a film that grows is crowded and rough. Energies are electronic, with no zero-point energy unless they say so. The slab is Hf40N40, with its lowest 40 atoms held, in a cell of 1.03 nm² by 25 Å, with a dipole correction. Its k-mesh is 2×2 shifted for structures and 3×3 for energies, which are extrapolated from a Gaussian smearing of 0.2 eV. Each energy had a search for lower electronic states. rev-vdW-DF2's also tested for a magnet, and the other methods have spin only where it found one. Free molecules and solids were relaxed in rev-vdW-DF2 too, in cells and meshes of their own, and each method has one cutoff for them and the slab. Atoms count as bonded within 1.22 times the sum of their covalent radii plus 0.1 Å, and hollows of different stacking aren't told apart. Wavenumbers are with the slab held still, so by the reduced mass the stretch of a bond to one of its atoms is too low, by up to about half where that atom is much the lighter.", "search": "The learned potential PET-MAD relaxed 112 starts, which were made by docking it at random sites. It then tried 64 changes to the lowest. Another learned potential relaxed 144 more starts. DFT relaxed 2 of the proposed structures.", "known_errors": ["Against 9 binding energies of H, O and small molecules on Ru, Rh and Ir, derived from measurements, the mean absolute error was 0.33 eV (29% of the mean size) in rev-vdW-DF2, 0.49 (43%) in r²SCAN+rVV10, 0.33 (29%) in optB88-vdW and 0.29 (25%) in RPBE. In rev-vdW-DF2, all of them were too strong. RPBE's error is mostly that of NH₃ and two alkanes, which it binds too weakly or not at all. In rev-vdW-DF2, 7 differences between them of over 0.2 eV (0.61 on average) were 25% off, and 100% had the right sign. So rev-vdW-DF2 missed our pass mark (0.2 eV and 25%, with differences under 50% off and 85% right in sign). Trends between faces are barely tested. No measured case had a halogen, a precursor or a large ligand, or was on Mo or a compound.", "In all 26 whole reactions that were checked against tabulated enthalpies (of metal halides, carbonyls and RuO₄), all four methods put the way from the gaseous precursor to the film too far uphill, by a mean 1.6 to 1.9 eV a molecule (47% to 57% of the mean size). Their spread doesn't show this error, and how it's shared among the steps is unknown.", "A random 75 early fragments were searched again, about three times as hard and from another seed. In rev-vdW-DF2 that found a state over 0.1 eV lower (3% of a mean formation energy) in 6 of them, by at most 0.8 eV. The larger ones among them had had about 50 to 65 starts on PET-MAD, where later ones have 112."], "first_starts_that_became_something_else_on_PET-MAD": {"HfF* + NH3*": 1}, "formation_energy_eV": {"reaction": "Hf(solid) + HF(g) + NH3(g) → Hf(NH3)F* + 0.5 H2(g)", "rev-vdW-DF2": -1.89, "r²SCAN+rVV10": -2.16, "optB88-vdW": -2.11, "RPBE": -1.11, "range": "1.05 eV, 58% of their mean size (0.27 eV without RPBE)", "signs": "agree"}, "in_rev-vdW-DF2": {"bonded": "Hf to 4 Hf and 1 N; F to 1 Hf", "bonds_to_the_slab_Å": {"Hf1–N(s)": [2.12], "Hf1–Hf(s)": [3.12, 3.14, 3.15, 3.15], "F2–Hf(s)": [2.23]}, "own_bonds_Å": {"Hf1–F2": 2.05, "Hf1–N3": 2.32, "N3–H4": 1.03, "N3–H5": 1.03, "N3–H6": 1.03}, "bader_charge_e": 0.1, "bader_charges_e": {"Hf1": 0.97, "F2": -0.79, "N3": -1.17, "H4": 0.37, "H5": 0.35, "H6": 0.37}, "work_function_eV": {"clean": 2.87, "with_it": 2.2}, "d_band_centre_of_the_bonded_atoms_when_clean_eV": 1.44, "largest_move_of_a_slab_atom_Å": 0.11, "wavenumbers_cm-1": "40 68 81 83 97 143 145 269 329 432 444 492 1149 1527 1551 3213 3318 3335", "structure_Å": "Hf1 0.00 0.00 2.07; F2 -1.82 0.93 2.14; N3 1.32 -0.75 3.82; H4 1.50 -1.75 3.60; H5 1.00 -0.68 4.79; H6 2.23 -0.27 3.74; Hf(s) -2.06 1.05 -0.07; Hf(s) -1.01 -2.06 -0.04; Hf(s) 2.08 -1.03 -0.06; Hf(s) 1.06 2.07 -0.04; N(s) -0.01 0.02 -0.05"}, "run_times": ["a search for a fragment's poses with the learned potential PET-MAD (86 atoms): 391 s on 16 vCPUs (Intel Xeon).", "relaxations with a learned potential, and not DFT (86 atoms): 23 s on one shared H100.", "rev-vdW-DF2 relaxation of a slab, 3 runs (80 to 86 atoms): 41 to 1,220 s each on 16 vCPUs (AMD EPYC, Intel Xeon).", "rev-vdW-DF2 single point on a slab, with a search for lower electronic states, 3 runs (80 to 86 atoms): 50 to 641 s each on 16 vCPUs (AMD EPYC, Intel Xeon).", "r²SCAN+rVV10 single point on a slab, with a search for lower electronic states, 2 runs (80 to 86 atoms): 185 to 840 s each on 16 vCPUs (AMD EPYC, Intel Xeon).", "optB88-vdW single point on a slab, with a search for lower electronic states, 2 runs (80 to 86 atoms): 61 to 68 s each on 16 vCPUs (AMD EPYC).", "RPBE single point on a slab, with a search for lower electronic states, 2 runs (80 to 86 atoms): 60 to 289 s each on 16 vCPUs (AMD EPYC, Intel Xeon).", "rev-vdW-DF2 force constants of an adsorbate by finite differences in the DFT code (86 atoms): 692 s on 16 vCPUs (AMD EPYC)."]}